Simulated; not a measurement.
{"what": "The passage of one V atom through monolayer 1H-NbS₂ with one S vacancy in the upper face.", "series": ["Metals through monolayer 1H-NbS₂ with one S vacancy in the upper face (the metal changes)", "V through openings in monolayer 1H-NbS₂ (the opening changes)", "V through sheets with one chalcogen vacancy in the upper face (the sheet changes)"], "method": "Plane-wave PAW DFT in our DFT code, with a smooth cutoff about 390 eV, Gaussian smearing of 0.1 eV, a dipole correction and a search for lower electronic states at each minimum and top. Structures, and every value that names no other method, are from rev-vdW-DF2 on a shifted 2×2 k-mesh, at its own lattice constant. The values of r²SCAN+rVV10, RPBE are single points at those structures, and not their own minima or saddles. RPBE has no dispersion. In our tests r²SCAN+rVV10 made cells of this sheet magnetic with no guest, which is probably false and makes that method's values noisy. Each value under energies includes the change that rev-vdW-DF2 gave on a shifted 4×4 k-mesh. The periodic cell is neutral, with one guest, and the sheet free-standing, with no substrate, metal film or field. Energies are static, with no zero-point or thermal terms, and with collinear spin and no spin–orbit coupling.", "search": "The learned potential PET-MAD-S 1.6 proposed the structures: it dropped the atom on up to ten spots of each face (or of one, where they're alike) and put it at 16 random places in the sheet, all within 2.5 Å of the defect's middle, and relaxed 15 ways through, of which 2 had their minima relaxed in DFT. The minima and tops given here were then relaxed in rev-vdW-DF2, with every atom free and the cell fixed, the tops by a climbing elastic band. The atom was also dropped into the widest channel in rev-vdW-DF2 itself. The path is the lowest over all those hops, which may be joined through copies by symmetry. Hops that looked far lower than the highest weren't climbed. No path was tried on which the atom stays behind in place of one of the sheet's, so a lower route may exist.", "lab_check": "The barriers are unchecked, as we found no measured one for a metal's passage through a known opening. Against related measurements, mostly on supported sheets or bulk crystals, r²SCAN+rVV10 missed two of our marks. Taking a top under the free atom's energy plus 0.3 eV as passable, it gave 4 of 5 reported outcomes (3 of them inferred with DFT's help), but not the only one that was blocked, Au at bilayer silica. For K on graphene it gave a binding 46% (0.46 eV) stronger, and a height just over 7% lower, than those on graphite, against marks of 25% and 7%. It met our marks on 6 bond lengths in graphene's holes (1.2% off on average; 4 are EXAFS fits of N-doped carbon powders) and on adatoms' sites and magnetism (5 of 6 right, but not Co's site).", "known_errors": "The search can miss a lower path or minimum. A second one, with other random starts and twice the effort, moved 5 of 58 random cases' barriers by over 0.1 eV: one down by 0.4 eV (53%), and four up by 8 to 14%. Another learned potential led DFT to a barrier over 0.1 eV lower in 2 of 27 (by 4 to 5%), and to such a deeper minimum in 1 of 28 (by 7% of its binding). Cells about twice as large moved 10 barriers by 0.05 eV on average (1.5% of their mean, but 45% of the smallest), and their binding energies by up to 7%, though the cases that depend most on the k-mesh weren't among them. In 4 cases VASP, on the same structures, differed by up to 0.02 eV in the barrier (at most 8%) and up to 0.13 eV in the binding energy (29% of that one).", "definitions": "A minimum counts if the guest has pulled none of the sheet's atoms from its place and lies within 3.3 Å of the defect's axis, or else only where no other was found. A landing is the lowest such one that an atom dropped from that side relaxed into, which can lie within the sheet, or at which the proposed paths stopped at over 2.1 Å from the middle on that side, if the way from there has the same top. A barrier is the path's top over that landing, so it leaves out the energy to get away again afterwards. The binding energy is the free atom's and the empty sheet's, less that of the deepest minimum that counts, which needn't lie on the path. A height is over the sheet's middle plane, as that lies about the atom. The solid metal is bcc V.", "empty_sheet": {"cell": "Nb16S31", "unstrained_lattice_constant_A": 3.332, "faces_are_alike": false, "widest_straight_channel_radius_to_the_nuclei_A": 1.91, "cell_moment_muB": {"rev-vdW-DF2": 0.0, "r²SCAN+rVV10": 0.02, "RPBE": 0.0}, "work_function_of_the_upper_face_eV": 6.08, "about": "This is the lowest form that was found from starts near the plain cut. One whose atoms have hopped to other sites could be lower.", "largest_move_as_the_opening_relaxed_A": 0.56}, "free_atom_moment_muB": {"rev-vdW-DF2": 5.0, "r²SCAN+rVV10": 5.0, "RPBE": 5.0}, "energies": {"barrier_from_above_eV": {"rev-vdW-DF2": 1.32, "r²SCAN+rVV10": 1.77, "RPBE": 1.24}, "barrier_from_below_eV": {"rev-vdW-DF2": 1.85, "r²SCAN+rVV10": 2.05, "RPBE": 1.68}, "binding_energy_eV": {"rev-vdW-DF2": 5.27, "r²SCAN+rVV10": 4.73, "RPBE": 4.55}, "top_over_the_free_atom_eV": {"rev-vdW-DF2": -3.42, "r²SCAN+rVV10": -2.67, "RPBE": -2.87}, "deepest_minimum_over_the_solid_metal_eV": {"rev-vdW-DF2": 0.29}, "top_over_the_solid_metal_eV": {"rev-vdW-DF2": 2.14}, "deepest_minimum_over_an_adatom_on_the_perfect_sheet_eV": {"rev-vdW-DF2": 0.64, "r²SCAN+rVV10": 0.15, "RPBE": 0.52}, "top_over_an_adatom_on_the_perfect_sheet_eV": {"rev-vdW-DF2": 2.49, "r²SCAN+rVV10": 2.2, "RPBE": 2.2}}, "agreement": {"barrier_from_above": "The 3 functionals span 0.53 eV (40% of rev-vdW-DF2's value), and agree on the sign.", "binding_energy": "The 3 functionals span 0.72 eV (14% of rev-vdW-DF2's value), and agree on the sign.", "top_over_the_free_atom": "The 3 functionals span 0.75 eV (22% of rev-vdW-DF2's value), and agree on the sign."}, "rates": {"about": "log₁₀ of the passages a second of an atom at the upper landing, by Arrhenius's law with an assumed, and not calculated, attempt frequency of 10¹³ per second. It leaves out getting away on the far side, and the atom's leaving by easier ways.", "at_100_C": {"rev-vdW-DF2": -4.8, "r²SCAN+rVV10": -10.9, "RPBE": -3.7, "spread_in_decades": 7.2}, "at_400_C": {"rev-vdW-DF2": 3.1, "r²SCAN+rVV10": -0.3, "RPBE": 3.7, "spread_in_decades": 4.0}}, "landing_from_above": {"height_A": 1.94, "nearest_neighbours_A": {"S": [2.28, 2.29], "Nb": [2.62, 2.63, 3.19]}, "guest_hirshfeld_moment_muB": 1.25, "guest_bader_charge_e": 0.72, "largest_move_of_a_sheet_atom_A": 0.74, "cell_moment_muB": {"rev-vdW-DF2": 1.08, "r²SCAN+rVV10": 0.97, "RPBE": 1.07}, "work_function_of_the_upper_face_eV": 5.71}, "landing_from_below": {"height_A": -2.12, "nearest_neighbours_A": {"S": [2.17, 2.2, 2.2], "Nb": [2.83, 2.84, 2.96]}, "guest_hirshfeld_moment_muB": 0.0, "guest_bader_charge_e": 1.09, "largest_move_of_a_sheet_atom_A": 0.24, "cell_moment_muB": {"rev-vdW-DF2": 0.0, "r²SCAN+rVV10": 2.99, "RPBE": 1.76}, "work_function_of_the_upper_face_eV": 6.03}, "top_of_the_path": {"height_A": -0.7, "nearest_neighbours_A": {"S": [2.21, 2.22, 2.28, 2.41], "Nb": [2.69, 3.08, 3.13, 3.31]}, "guest_hirshfeld_moment_muB": 0.0, "guest_bader_charge_e": 1.21, "sheet_bonds_opened": ["Nb–S from 2.38 to 3.83 Å", "Nb–S from 2.43 to 4.25 Å", "Nb–S from 2.50 to 4.22 Å", "Nb–S from 2.49 to 4.63 Å"], "sheet_bonds_made": ["Nb–S from 5.12 to 2.72 Å", "Nb–S from 3.93 to 2.46 Å"], "largest_move_of_a_sheet_atom_A": 2.51, "cell_moment_muB": {"rev-vdW-DF2": 0.0, "r²SCAN+rVV10": 2.44, "RPBE": 0.0}, "work_function_of_the_upper_face_eV": 5.75, "energy_of_bending_the_sheet_alone_eV": 3.86}, "path": {"about": "From above to below, in rev-vdW-DF2, without the finer mesh. Energies count from the landing from above, and the images' include the smearing's entropy.", "steps": [{"minimum_eV": 0.0, "height_A": 1.94, "nearest_neighbours_A": {"S": [2.28, 2.29], "Nb": [2.62, 2.63, 3.19]}}, {"hop": "climbed", "top_eV": 0.38, "images_height_A": [1.94, 1.94, 1.74, 1.42, 1.41], "images_eV": [0.0, 0.12, 0.38, -0.05, -0.14], "images_cell_moment_muB": [1.1, 2.4, 1.4, 1.0, 0.3]}, {"minimum_eV": -0.14, "height_A": 1.41, "nearest_neighbours_A": {"S": [2.31, 2.31, 2.44], "Nb": [2.63, 2.63, 3.13]}}, {"hop": "climbed", "top_eV": 0.98, "images_height_A": [1.41, 1.38, 1.34, 0.96, 0.68, 0.46, 0.49], "images_eV": [-0.14, -0.07, 0.59, 0.98, 0.61, 0.27, 0.07], "images_cell_moment_muB": [0.3, 0.9, 1.2, 0.0, 0.0, 0.0, 0.0]}, {"minimum_eV": 0.06, "height_A": 0.49, "nearest_neighbours_A": {"S": [2.22, 2.26, 2.29, 2.32], "Nb": [2.57, 2.97, 3.12, 3.36]}}, {"hop": "climbed", "top_eV": 1.34, "images_height_A": [0.49, 0.04, -0.3, -0.7, -0.98, -0.99, -1.19, -1.24, -1.28], "images_eV": [0.05, 0.47, 0.97, 1.36, 1.23, 0.95, 1.15, 0.73, 0.36], "images_cell_moment_muB": [0, 0, 0, 0, 0, 0, 0, 0, 0], "its_dips_relaxed": [{"minimum_eV": 0.9, "height_A": -1.08, "nearest_neighbours_A": {"S": [2.22, 2.27, 2.35, 2.42, 2.69], "Nb": [2.6, 3.03, 3.17, 3.21]}}]}, {"minimum_eV": 0.35, "height_A": -1.28, "nearest_neighbours_A": {"S": [2.22, 2.25, 2.3, 2.37], "Nb": [2.55, 2.92, 3.12]}}, {"hop": "climbed", "top_eV": 1.01, "images_height_A": [-1.28, -1.25, -1.31, -1.64, -1.93, -2.06, -2.12], "images_eV": [0.36, 0.37, 0.57, 1.01, 0.42, -0.26, -0.51], "images_cell_moment_muB": [0, 0, 0, 0, 0, 0, 0]}, {"minimum_eV": -0.5, "height_A": -2.12, "nearest_neighbours_A": {"S": [2.17, 2.2, 2.2], "Nb": [2.83, 2.84, 2.96]}}], "crosses_this_far_from_the_axis_A": 2.1, "higher_paths_tops_eV": [1.4]}, "structures": {"about": "Cartesian positions in Å, from rev-vdW-DF2, of the guest and of 24 of the sheet's atoms about its way.", "cell": [[13.329, 0.0, 0.0], [-6.664, 11.543, 0.0], [0.0, 0.0, 17.0]], "empty": ["Nb -1.89 1.09 -0.05", "S 0.00 0.00 -1.00", "Nb -3.37 3.80 0.00", "S -1.65 2.89 1.57", "S -1.70 2.93 -1.62", "Nb 0.01 -2.19 -0.06", "S 1.67 -2.87 1.56", "S 1.69 -2.93 -1.63", "Nb 1.90 1.09 -0.06", "S 3.32 -0.01 1.56", "S 3.38 0.00 -1.63", "Nb 0.00 3.83 -0.02", "S 1.65 2.88 1.57", "S 1.69 2.93 -1.63", "S 0.00 5.74 1.56", "S 0.00 5.76 -1.57", "Nb 3.33 -1.92 -0.03", "Nb 3.37 3.80 0.00", "Nb -4.98 1.02 0.00", "S -3.33 -0.01 1.57", "S -3.38 0.00 -1.62", "Nb -3.31 -1.92 -0.02", "S -1.67 -2.87 1.57", "S -1.69 -2.93 -1.63"], "landing_from_above": ["V -0.01 1.28 1.86", "Nb -1.60 0.94 -0.19", "S 0.00 -0.04 -1.74", "Nb -3.35 3.87 0.03", "S -1.66 2.83 1.60", "S -1.68 2.93 -1.58", "Nb 0.00 -1.92 -0.09", "S 1.61 -2.82 1.53", "S 1.66 -2.91 -1.59", "Nb 1.60 0.94 -0.18", "S 3.16 0.00 1.53", "S 3.38 -0.01 -1.62", "Nb 0.01 3.87 0.01", "S 1.65 2.83 1.61", "S 1.67 2.92 -1.58", "S 0.00 5.75 1.59", "S 0.00 5.78 -1.55", "Nb 3.32 -1.92 -0.03", "Nb 3.34 3.87 0.04", "Nb -4.96 0.95 0.04", "S -3.15 -0.01 1.52", "S -3.38 -0.02 -1.62", "Nb -3.30 -1.92 -0.04", "S -1.61 -2.82 1.54", "S -1.66 -2.91 -1.59"], "landing_from_below": ["V -0.01 1.78 -2.14", "Nb -1.80 1.08 -0.07", "S 0.00 -0.16 -1.18", "Nb -3.38 3.87 0.00", "S -1.65 2.89 1.51", "S -1.79 3.00 -1.72", "Nb 0.00 -2.15 0.06", "S 1.70 -2.89 1.61", "S 1.67 -2.95 -1.56", "Nb 1.81 1.08 -0.07", "S 3.26 -0.01 1.56", "S 3.35 0.00 -1.64", "Nb 0.00 3.91 -0.08", "S 1.65 2.88 1.51", "S 1.78 2.99 -1.72", "S 0.00 5.74 1.55", "S 0.00 5.81 -1.61", "Nb 3.31 -1.90 -0.01", "Nb 3.37 3.86 0.01", "Nb -4.96 0.96 0.01", "S -3.26 -0.01 1.56", "S -3.35 0.01 -1.63", "Nb -3.30 -1.90 -0.01", "S -1.70 -2.89 1.61", "S -1.66 -2.94 -1.56"], "top_of_the_path": ["V -0.88 2.14 -0.69", "Nb -3.77 0.89 -1.71", "S -0.13 0.06 -0.86", "Nb -3.31 3.92 -0.08", "S -1.59 2.88 1.35", "S -2.27 2.77 -2.28", "Nb 0.16 -2.14 -0.10", "S 1.71 -2.88 1.59", "S 1.81 -2.95 -1.61", "Nb 1.88 0.95 0.19", "S 3.42 -0.05 1.72", "S 3.38 0.09 -1.46", "Nb 0.38 4.03 0.76", "S 1.94 2.77 1.98", "S 1.35 2.89 -1.25", "S 0.06 6.10 1.89", "S 0.05 5.63 -1.24", "Nb 3.40 -1.91 0.05", "Nb 3.38 3.83 0.15", "Nb -5.28 1.24 0.62", "S -3.11 0.18 0.50", "S -3.21 -0.96 -2.89", "Nb -3.26 -2.05 -0.56", "S -1.66 -2.73 1.35", "S -1.43 -3.10 -1.76"]}, "run_times": ["relaxation with rev-vdW-DF2 in our DFT code (3 atoms): 11 s on 8 vCPUs (AMD EPYC).", "starting structures, relaxed by the learned potential PET-MAD-S 1.6 (47 atoms): 49 s on 4 vCPUs (AMD EPYC).", "rev-vdW-DF2 relaxations in our DFT code, with searches for lower electronic states, 31 runs (47 to 48 atoms): 53 to 613 s each on 16 vCPUs (AMD EPYC, Intel Xeon).", "a search for resting places and paths, by the learned potential PET-MAD-S 1.6 (48 atoms): 1,051 s on 8 vCPUs (AMD EPYC).", "rev-vdW-DF2 climbing elastic band in our DFT code, with a search for lower electronic states at its top, 9 runs (48 atoms): 229 to 3,674 s each on 16 vCPUs (AMD EPYC, Intel Xeon).", "single points in our DFT code, with searches for lower electronic states, by rev-vdW-DF2, r²SCAN+rVV10, RPBE, 5 runs (1 to 48 atoms): 94 to 1,281 s each on 16 vCPUs (AMD EPYC, AMD EPYC 9755).", "single points in our DFT code, with searches for lower electronic states, by rev-vdW-DF2 (47 atoms): 159 s on 16 vCPUs (Intel Xeon).", "rev-vdW-DF2 relaxation of the solid metal in our DFT code (1 atoms): 18 s on 8 vCPUs (AMD EPYC)."]}